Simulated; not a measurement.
{"formula": "InNp2F8", "space_group": "C2/m", "property": "orbital make-up of the electronic states", "method": {"name": "r²SCAN+U (U = 1 eV on Np), with Löwdin's projections of the states", "program": "dft", "known_error": "We haven't tested it with a U on an f shell, and without a U another choice of orbitals often changes a share by 10 to 60% of itself, and typically moves a centre by 0.1 eV, or by 0.3 for an early metal's d and 0.7 for a metal's p."}, "notes": ["The DFT code projects the states on free atoms' orbitals, made orthogonal by Löwdin's method, and our own script averages over energy, so counts and shares are approximate.", "A shell's centre is the mean energy of the middle 80% of its filled states, over all its element's atoms, and its marks are the means around their 10% and 90% points. Its count includes its share of the bonds, so a formally empty shell has one too.", "What a shell has below the lowest energy that is counted, as in the 2s bands of N, O and F, is left out, so its count can be short.", "Energies are from the valence-band top, and states are counted down to −12 eV, or −17 for In 5s. A shell may have gaps between its marks, so its centre is a mean and needn't be a level. Weight in a distant band can pull a mark far out, and the centre too.", "The U lowers the filled states of the shell that it acts on and raises the empty ones, so these figures depend on its size.", "In reality the 5f states of Np are much changed by spin–orbit coupling and by correlation, which are left out, so their figures are only a rough guide.", "The shares of the highest filled and the lowest empty state are means over any states that are degenerate with them. Those within 0.3 eV can differ, since a flatter band nearby can outweigh that state.", "The rest of the states lies in shells that aren't named, such as most elements' outer s, or in no orbital, as between the atoms. Most metals' empty p shells aren't projected on, so their neighbours' counts and shares take in part of that weight.", "The d shell of Np is wide enough to take in part of the neighbours' states, so its weight in the filled states can be too high.", "These states are calculated without spin–orbit coupling, which would split In 5p.", "The remaining notes are on the crystal's structure and ground state.", "The ground state's moments on neptunium are the spins alone, without the orbital moments that spin–orbit coupling brings. The real moments on neptunium, and their order, may be quite different, or they may vanish.", "r²SCAN+U can choose the wrong magnetic order, or give one to a crystal that really has none."], "caution": "The crystal's structure or ground state is in some doubt; see the notes after the results.", "structure": {"cell": {"a": 7.228, "b": 11.017, "c": 4.463, "beta": 99.73}, "sites": [["In", "2a", 0, 0, 0], ["Np", "4h", 0, 0.3224, 0.5], ["F", "4g", 0, 0.2663, 0], ["F", "4i", 0.3963, 0, 0.2362], ["F", "8j", 0.191, 0.1474, 0.5753]], "relaxed_in": "r²SCAN+U (U = 1 eV on Np)", "starting_structure": "a calculated one from the Alexandria database"}, "values": {"filled_shells": {"In 5s": {"electrons_per_atom": 1.9, "centre_eV": -2.26, "lower_mark_eV": -6.2, "upper_mark_eV": -1.7}, "In 5p": {"electrons_per_atom": 0.3, "centre_eV": -5.74, "lower_mark_eV": -6.8, "upper_mark_eV": -4.2}, "Np 6d": {"electrons_per_atom": 1.0, "centre_eV": -6.39, "lower_mark_eV": -7.0, "upper_mark_eV": -5.3}, "Np 5f": {"electrons_per_atom": 3.8, "centre_eV": -1.34, "lower_mark_eV": -4.5, "upper_mark_eV": -0.3}, "F 2p": {"electrons_per_atom": 5.5, "centre_eV": -5.45, "lower_mark_eV": -6.7, "upper_mark_eV": -4.5}}, "shares_within_0.3_eV_of_the_valence_band_top_percent": {"Np 5f": 94, "F 2p": 4, "Np 6d": 1}, "shares_within_0.3_eV_of_the_conduction_band_bottom_percent": {"Np 5f": 92, "F 2p": 6, "Np 6d": 1, "the rest": 1}, "shares_of_the_highest_filled_state_percent": {"Np 5f": 94, "F 2p": 4, "Np 6d": 1}, "shares_of_the_lowest_empty_state_percent": {"Np 5f": 94, "F 2p": 5, "the rest": 1}}, "ground_state": {"method": "r²SCAN+U", "program": "dft", "energy_above_hull_meV_per_atom": 117, "magnetic_order": "antiferromagnetic"}, "notes_on_the_results": {"notes": ["The remaining notes are on the crystal's structure and ground state.", "An order of the f orbitals strains the crystal by up to 0.3% and shifts atoms by up to 0.07 Å, which is averaged out in the structure that is given.", "The electrons with a U may settle in several states, and this is the lowest that a search found in this cell.", "The ground state's band edges weren't searched for again with spin–orbit coupling, so its gap with that may be too wide."]}, "run_times": {"this_property": ["r²SCAN+U single point with density of states (44 atoms, 100 k-points, 280-point k-mesh for the density of states, spin-polarised): 18 min on 16 vCPUs (Intel Xeon)."]}}